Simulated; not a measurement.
{"formula": "Rb3ScNp2Te6", "space_group": "C2/m", "property": "magnetic ordering temperature, exchange couplings and magnons", "method": {"name": "r²SCAN linear response, with a classical Monte Carlo", "program": "The DFT code and UppASD 6.0.2", "known_error": "Our tests had too few crystals with such spins to give its error."}, "notes": ["These values belong to the calculated collinear order, which may well not be the real one, and another order would have others.", "The spins are turned slightly, with all the electrons free to relax, and the energy is mapped on E = −Σ J e·e over pairs of unit vectors, so a positive J favours parallel spins.", "The response is on a k-mesh of 80 points, with 132 empty bands and a smearing of 0.05 eV.", "The Curie–Weiss temperature is much rougher than an ordering temperature, and can have the wrong sign where couplings compete.", "With the same couplings, quantum spins S would have mean-field and Curie–Weiss temperatures (S + 1)/S times as large as these classical ones.", "The remaining notes are on the crystal's structure and ground state.", "A partly filled 5f shell has several states in r²SCAN, and a calculation can end in one that is up to 0.1 eV per atom above the lowest, with another gap and another ranking of the magnetic orders.", "The ground state's moments on neptunium are the spins alone, without the orbital moments that spin–orbit coupling brings. The real moments on neptunium, and their order, may be quite different, or they may vanish.", "Spin–orbit coupling, which is left out, splits the 5f bands of neptunium, and may change the band gap markedly.", "With moments on an open 5f shell, the gap in r²SCAN+rVV10 was typically one to two thirds of HSE06's in our tests, both without spin–orbit coupling, which may narrow them.", "r²SCAN+rVV10 can choose the wrong magnetic order, or give one to a crystal that really has none."], "caution": "Some of these results are doubtful; see the notes after them.", "values": {"curie_temperature_K": null}, "structure": {"cell": {"a": 7.803, "b": 13.556, "c": 8.818, "beta": 107.35}, "sites": [["Rb", "2a", 0, 0, 0], ["Rb", "4g", 0, 0.3279, 0], ["Sc", "2d", 0, 0.5, 0.5], ["Np", "4h", 0, 0.1656, 0.5], ["Te", "4i", 0.2512, 0, 0.7028], ["Te", "8j", 0.2245, 0.3419, 0.7003]], "relaxed_in": "r²SCAN+rVV10", "starting_structure": "a calculated one from the Alexandria database"}, "ground_state": {"method": "r²SCAN+rVV10", "program": "dft", "energy_above_hull_meV_per_atom": 11, "magnetic_order": "ferromagnetic", "kind_of_order_is_decided_in_this_method": false}, "notes_on_the_results": {"notes": ["Because of the f moments of Np, none of the figures below is given as a value.", "In this calculation it is an insulator. Its spins are Np 4.00 μB, with what they induce around them. Spin–orbit coupling is left out, and the functional describes the f moments of Np badly, so what follows may be far from the truth.", "The chief couplings in meV, each with the first atom's number of such neighbours: Np–Np +1.58 (1 at 4.49 Å), +2.66 (2 at 4.52 Å), −0.05 (4 at 7.82 Å).", "All of one atom's couplings add up to: Np +6.97 meV. The model fades them out between 7 and 14 Å, and each sum is of the faded ones, though the chief couplings are given whole.", "In the model this order is stable against every small turn, so no spiral, canting or other order lies lower.", "In a classical Monte Carlo (UppASD) it orders at 11 K, against 27 K in mean field. In one direction its order has next to no stiffness, since its layers or chains are hardly coupled or since couplings cancel, and a lone layer or chain of such spins never quite orders. So the Monte Carlo's figure is only an estimate: the temperature at which the order spreads across the finite sample that was simulated, or across one of its layers. Whether and where the real crystal orders would depend on its anisotropy and on quantum fluctuations, which are left out. The Curie–Weiss temperature is +27 K for these classical spins.", "Magnons, by UppASD's linear spin-wave theory without anisotropy: their band is 7.1 meV wide, and the stiffness D of ħω = Dq² is 4.9 meV Å², the geometric mean of three principal values that run from 0.39 to 22. That is an exchange stiffness A of 0.04 pJ/m.", "In our tests this response put near neighbours' couplings up to about 4 meV too far in favour of the order that it started from. With couplings as weak as these, that can decide whether the order is stable, and raise its temperature and its magnons' energies and speeds.", "The remaining notes are on the crystal's structure and ground state.", "The magnetic order is undecided, since the states that were compared may fill their orbitals differently.", "The gap depends on the magnetic order: on the k-points of the final runs in r²SCAN+rVV10, an order with opposed spins at +2.3 meV per Np has a gap about 0.3 eV wider than the given order's."]}, "run_times": {"this_property": ["r²SCAN single point (12 atoms, 40 k-points, spin-polarised, light settings): 85 s on 4 vCPUs (Intel Xeon).", "r²SCAN single point with exchange couplings (12 atoms, 80 k-points, spin-polarised): 17 min on 32 vCPUs (Intel Xeon).", "UppASD, classical Heisenberg Monte Carlo temperature scan with the model's ground state and spin waves (2 spins and 52 couplings per cell, supercells of some thousands of spins): 19 s on 16 vCPUs (Intel Xeon).", "Together these used 9.2 vCPU-hours."]}}